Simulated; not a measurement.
{"formula": "Zr2Zn3Al", "space_group": "Pmm2", "property": "relaxed structure and formation energy", "method": {"name": "r²SCAN", "program": "dft", "known_error": "On alloys and other crystals with few anions or none in our tests, it missed measured formation enthalpies by 0.05 eV per atom and volumes by 1.5% on average. Its competing phases and elements may have used one too. Put on one zero, their energies agreed within 0.13 meV per atom in nine of ten, but about one magnetic run in fifty ended in another state."}, "notes": ["A learned potential took the relaxation's first steps, and DFT finished it. No distortion of lower symmetry was looked for, except any that an order of spins or orbitals brings, so the crystal may be unstable against one.", "The hull is built from a list of measured and predicted phases of these elements, in the same method. Most of those were relaxed by a learned potential and then loosely by DFT, which in a few left the potential's cell as it was.", "In our tests the cohesive energies of 22 transition metals missed by 0.4 eV per atom on average, and a compound carries its elements' errors in proportion.", "The states at the Fermi level are averaged over about 0.1 eV.", "A label such as Zr1 counts that element's sites, in the structure's order.", "The formation energy is relative to ω-Zr (lower in r²SCAN than its usual form), hcp Zn and fcc Al.", "Our list of phases has no other structure of this formula, so none was compared."], "values": {"formation_energy_eV_per_atom": -0.434, "energy_above_hull_meV_per_atom": 12, "cohesive_energy_eV_per_atom": 3.67, "band_gap_eV": 0.0, "states_at_fermi_level_per_eV_per_atom": 0.46, "unenhanced_sommerfeld_coefficient_mJ_per_K2_per_mol_of_atoms": 1.09, "density_g_per_cm3": 6.52, "volume_Å3_per_atom": 17.22, "magnetic_order": "none", "dimensions_of_bonding": 3, "is_polar": true, "nearest_neighbours_Å": {"Zn–Zn": 2.46, "Zn–Al": 2.49, "Zr–Zn": 2.93}, "neighbours": {"Zr1": "8 Zn (2 at 2.94, 4 at 2.96 and 2 at 2.99 Å), 4 Al at 2.97 Å and 2 Zr at 3.23 Å", "Zr2": "10 Zn (2 at 2.93 and 8 at 2.96 Å), 2 Al at 2.97 Å and 2 Zr at 3.23 Å", "Zn1": "3 Zn (1 at 2.46 and 2 at 2.47 Å) and 6 Zr (2 at 2.94 and 4 at 2.96 Å)", "Zn2": "1 Zn at 2.46 Å, 2 Al at 2.49 Å and 6 Zr (4 at 2.96 and 2 at 2.99 Å)", "Zn3": "2 Zn at 2.47 Å, 1 Al at 2.50 Å and 6 Zr (2 at 2.93 and 4 at 2.96 Å)", "Al": "3 Zn (2 at 2.49 and 1 at 2.50 Å), 6 Zr at 2.97 Å and 2 Al at 3.23 Å"}, "lowest_mixture_of_other_formulas": [{"formula": "ZrZn2", "space_group": "Fd-3m", "share_of_atoms": 0.5, "formation_energy_eV_per_atom": -0.374, "structure_is_from": "the Materials Project"}, {"formula": "ZrZnAl", "space_group": "Imma", "share_of_atoms": 0.5, "formation_energy_eV_per_atom": -0.517, "structure_is_by_analogy": true}], "energy_above_that_mixture_meV_per_atom": 12}, "structure": {"cell": {"a": 3.231, "b": 4.301, "c": 7.438}, "sites": [["Zr", "1a", 0, 0, 0], ["Zr", "1b", 0, 0.5, 0.4963], ["Zn", "1c", 0.5, 0, 0.3308], ["Zn", "1c", 0.5, 0, 0.662], ["Zn", "1d", 0.5, 0.5, 0.1673], ["Al", "1d", 0.5, 0.5, 0.8314]], "relaxed_in": "r²SCAN", "before_relaxation": {"source": "a calculated one from the Alexandria database", "space_group": "Pmm2", "cell": {"a": 3.231, "b": 4.345, "c": 7.523}, "sites": [["Zr", "1a", 0, 0, 0], ["Zr", "1b", 0, 0.5, 0.4994], ["Zn", "1c", 0.5, 0, 0.3321], ["Zn", "1c", 0.5, 0, 0.6637], ["Zn", "1d", 0.5, 0.5, 0.1681], ["Al", "1d", 0.5, 0.5, 0.8333]]}}, "notes_on_the_results": {"notes": ["The relaxed crystal is itself among the listed phases, one from Alexandria.", "No lower state came from starting with parallel or opposed spins."]}, "run_times": {"relaxation_and_ground_state": ["The learned potential PET-MAD, first guess at the structure, which DFT may not use (6 atoms): 10 s on 4 vCPUs (Intel Xeon).", "r²SCAN single point, 13 runs: from 6 s (6 atoms, 336 k-points, light settings) to 45 s (12 atoms, 168 k-points, spin-polarised, light settings) on 4 vCPUs, summing to 3.4 min.", "r²SCAN relaxation (6 atoms, 360 k-points, 4 steps): 14 s on 4 vCPUs (Intel Xeon 6975P-C).", "r²SCAN single point with band energies (6 atoms, 432 k-points, bands at 366 k-points): 17 s on 4 vCPUs (AMD EPYC 9R45).", "Together these used 16 vCPU-minutes."]}}